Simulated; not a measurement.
{"formula": "Tl2CrF6", "space_group": "P-3m1", "property": "refractive index and optical absorption", "method": {"name": "r²SCAN+U by independent particles, moved to HSE06's gap, without excitons, local fields, phonons or spin–orbit coupling", "program": "dft", "known_error": "We have no test on magnets, and in our tests on 54 other crystals with direct gaps over 1.2 eV, it missed the refractive index measured below the gap by 3% on average."}, "notes": ["The onsets share the error of HSE06's gap. In our tests on 44 magnetic insulators of 3d metals, HSE06 missed the measured gap, mostly an edge of absorption, by 0.7 eV on average, and was usually too wide.", "The remaining notes are on the crystal's structure and ground state.", "In our tests on five chlorides and bromides, the gap in r²SCAN with a U was up to 1.5 eV too narrow. We have tested no fluoride, whose gap may be several eV too narrow.", "r²SCAN+U can choose the wrong magnetic order, or give one to a crystal that really has none."], "caution": "Some of these results are doubtful; see the notes after them.", "structure": {"cell": {"a": 5.858, "c": 4.761}, "sites": [["Tl", "2d", "1/3", "2/3", 0.3], ["Cr", "1a", 0, 0, 0], ["F", "6i", 0.1494, 0.8506, 0.7836]], "relaxed_in": "r²SCAN+U (U = 1 eV on Cr)", "starting_structure": "a calculated one from the Alexandria database"}, "values": {"refractive_index_at_long_wavelengths": 1.83, "electronic_permittivity": 3.35, "refractive_index_at_589_nm": 1.88, "refractive_index_at_589_nm_by_polarisation": {"across c": 1.89, "along c": 1.86}, "birefringence_at_long_wavelengths": 0.026, "birefringence_at_589_nm": 0.032, "abbe_number": null, "onset_of_direct_absorption_at_1_per_μm_eV": 2.52, "onset_above_band_gap_eV": 0.13, "onset_of_direct_absorption_at_10_per_μm_eV": 4.6, "direct_absorption_at_589_nm_per_μm": 0, "efficiency_of_an_ideal_solar_cell_0.5_μm_thick_by_direct_absorption_percent": 7.9}, "ground_state": {"method": "r²SCAN+U", "program": "dft", "energy_above_hull_meV_per_atom": 49, "magnetic_order": "antiferromagnetic", "kind_of_order_is_decided_in_this_method": false}, "notes_on_the_results": {"notes": ["Every transition is moved up by 1.43 eV, which makes the least direct gap 2.41 eV, as in HSE06. The band gap in HSE06 is 2.39 eV, and without phonons nothing is absorbed between the two.", "The transition across r²SCAN+U's least direct gap is forbidden or nearly so: its Kane energy 2|p|²/m is under 0.01 eV. No transition at that point up to 3.0 eV higher has a mean Kane energy of 1 eV.", "Some polarisation reaches 1 per μm at 2.41 eV, and at 2.56 eV all of them do, a spread of 0.14 eV. By axis, it is first reached at 2.52 eV across c and 2.53 eV along c. In between, the strongest absorption falls back to 1.6 per μm, at 2.49 eV.", "Up to 9 eV, the mean ε₂, smoothed by 0.1 eV, has 5 peaks, of which the lowest in energy and the most prominent are 0.20 at 2.6 eV, 1.4 at 4.9 eV, 2.7 at 6.3 eV and 5.4 at 7.9 eV.", "The mean index rises by 0.0973 from 656 to 486 nm, for an Abbe number of 9.1, which doesn't count, since the crystal absorbs at or near those wavelengths.", "Sunlight (AM1.5G) offers 7.7 mA/cm² above the band gap of 2.39 eV, of which a film 500 nm thick on a mirror, with no reflection at its front, absorbs 4.1. With only the radiative loss of a perfect absorber with that gap, a film's efficiency would be 7.9%. That is as uncertain as the absorption near the edge.", "The shift exceeds the gap that it corrects, so the strength of the absorption near the edge is uncertain. Where that absorption is strong, the index is uncertain too, even at long wavelengths. In a magnet one shift for all transitions is crude, and those within an ion's own shell, which colour many such crystals, are missing. If p, d or f levels of Tl form a band edge, spin–orbit coupling mixes them, which can brighten a weak or forbidden transition, though not one that parity forbids, and can shrink the spread between polarisations.", "The order of its spins splits polarisations that the given structure makes alike, so the spread of the onsets is unsure, and the birefringence may owe something to that order.", "The remaining notes are on the crystal's structure and ground state.", "The magnetic order is undecided, since the lowest states are too close to rank with confidence.", "The gap depends on the order: in r²SCAN+U and on the same k-points, another state, with a net moment of 2.0 μB per formula unit, has a gap that is 0.20 eV narrower."]}, "run_times": {"this_property": ["HSE06 single point with band energies (18 atoms, 30 k-points, bands at 8 k-points, spin-polarised): 1.9 min on 16 vCPUs (Intel Xeon).", "r²SCAN+U single point with independent-particle optics (18 atoms, 192 k-points, 151 bands, k·p interpolation between the k-points, spin-polarised): 2.0 min on 16 vCPUs (Intel Xeon).", "r²SCAN+U single point with independent-particle optics (18 atoms, 192 k-points, 1 k-point for the optics, 34 empty bands, spin-polarised): 41 s on 16 vCPUs (Intel Xeon).", "Together these used 73 vCPU-minutes."]}}